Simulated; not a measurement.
{"material": "amorphous Al₇₉B₂₁ oxide", "nominal_atomic_percent": {"Al": 31.6, "B": 8.4, "O": 60.0}, "how_its_cells_were_made": "The learned potential PET-MAD-S 1.6 cooled 6 melts of about 100 atoms (starting temperature 3400 to 4000 K) at 93 to 110 K/ps, with its pressure corrected to DFT's, to 45% of their starting temperature, and then to 300 K in a few ps. VASP, in r²SCAN+rVV10 without spin, then relaxed each glass's atoms and volume at 0 K. Springs kept the hot anions from pairing. So fast a quench leaves more disorder than a real glass has, and the composition may really crystallise or unmix.", "cell": "Number 3 of 6. One cell's values scatter about the glass's.", "atoms_in_the_cell": {"Al": 32, "B": 8, "O": 60}, "structure": {"method": "A learned potential's quench, last relaxed in r²SCAN+rVV10 by our DFT code.", "cubic_cell_side_angstrom": 10.248, "positions_angstrom": {"Al": [[6.07, 8.11, 6.64], [3.62, 6.02, 0.54], [0.23, 6.36, 3.65], [3.53, 10.23, 7.84], [2.88, 4.88, 2.99], [0.1, 3.99, 2.11], [6.38, 0.18, 2.42], [3.46, 7.23, 3.49], [0.8, 5.05, 6.54], [7.95, 5.65, 1.53], [8.8, 1.39, 9.34], [10.04, 1.28, 2.16], [3.89, 1.85, 3.25], [6.65, 7.56, 3.89], [1.99, 3.46, 0.03], [9.43, 4.54, 9.39], [9.95, 9.75, 6.92], [9.08, 8.91, 3.24], [4.49, 9.5, 4.64], [8.24, 7.32, 8.71], [7.18, 0.73, 5.17], [5.7, 1.6, 9.92], [3.84, 5.8, 6.31], [6.42, 9.35, 9.66], [7.35, 2.71, 2.48], [5.65, 4.78, 2.76], [2.02, 8.03, 9.76], [0.92, 0.13, 9.69], [8.92, 6.97, 5.95], [2.99, 3.21, 7.22], [3.68, 9.42, 1.49], [1.31, 2.81, 4.63]], "B": [[2.4, 0.69, 5.81], [9.44, 8.43, 0.49], [10.03, 0.7, 4.82], [5.43, 4.38, 9.18], [1.84, 5.45, 8.46], [6.78, 3.47, 5.3], [2.26, 1.16, 1.14], [7.17, 5.0, 7.27]], "O": [[2.17, 6.3, 9.52], [6.82, 2.26, 5.88], [10.08, 0.07, 3.47], [5.09, 0.62, 3.68], [0.97, 0.19, 5.77], [2.76, 4.52, 1.17], [8.74, 3.05, 8.98], [9.56, 8.16, 1.78], [2.03, 1.71, 10.01], [2.65, 1.59, 4.63], [8.5, 5.95, 10.07], [3.31, 9.01, 3.19], [3.4, 7.87, 0.61], [7.18, 0.71, 9.37], [3.34, 9.84, 5.98], [4.18, 3.58, 3.16], [7.03, 4.64, 5.97], [2.21, 5.95, 7.13], [6.63, 3.67, 3.91], [8.17, 5.98, 7.45], [1.82, 6.58, 2.93], [1.54, 3.54, 6.18], [5.01, 3.08, 9.41], [1.95, 9.98, 0.95], [5.01, 7.83, 4.28], [7.54, 1.16, 3.45], [10.04, 2.07, 4.66], [3.63, 1.13, 1.62], [0.33, 5.25, 8.23], [8.21, 8.54, 10.1], [3.36, 5.8, 4.62], [4.3, 6.02, 2.3], [4.64, 7.22, 6.86], [2.18, 9.39, 8.61], [4.83, 0.16, 9.01], [9.4, 8.11, 7.29], [6.85, 6.28, 2.78], [0.3, 8.48, 9.91], [8.88, 0.13, 5.6], [9.11, 2.77, 2.21], [5.57, 9.43, 1.09], [10.03, 5.65, 5.33], [6.32, 1.67, 1.38], [6.7, 8.21, 8.3], [6.5, 4.58, 8.33], [7.33, 9.0, 3.16], [1.42, 1.94, 2.05], [2.77, 1.45, 7.12], [0.36, 4.07, 0.39], [10.0, 0.51, 8.33], [4.27, 4.15, 6.65], [1.29, 4.1, 3.45], [7.27, 7.4, 5.52], [6.02, 9.73, 5.81], [2.38, 4.08, 8.68], [9.71, 0.72, 0.52], [9.61, 7.75, 4.39], [4.9, 5.47, 9.78], [9.46, 5.47, 2.48], [6.88, 4.21, 1.52]]}}, "density": {"method": "The volume that VASP's r²SCAN+rVV10 gave after the learned potential's quench.", "known_error": "It was 4% from the measured density (root mean square) in 45 oxide glasses and dense films.", "g_per_cm3": 2.95}, "thermal_conductivity": {"method": "Calculated by the harmonic theory of Allen and Feldman, in r²SCAN+rVV10 without spin, by our plane-wave PAW DFT code. That relaxed the cell's atoms again at its volume, to 0.003 eV/Å, and found its force constants by perturbation theory, at 500 eV and Γ. They were interpolated to 4×4×4 wavevectors, with the long-ranged forces of the Born charges. A mode's diffusivity sums its couplings to the others by the heat flux, and we gave that sum's delta function a Gaussian's standard deviation of 1.6 meV, which is four spacings of the lower half of the modes. The modes have Bose–Einstein statistics, and the structure is frozen at every temperature. Anharmonicity, the long free paths of sound waves, any electrons' heat and a film's interfaces are left out.", "known_error": "It usually reads low, and it failed its check on films. For about 55 bulk oxide glasses at room temperature, it gave a median 0.8 of the measured value, and 0.65 to 1.1 for eight in ten. About a quarter of those were measured as diffusivities, which we multiplied by our own heat capacities. For 19 oxide and nitride films the median was 0.8 too, but that range was 0.5 to 1.6, and it predicted the changes between one laboratory's films no better than assuming none. In–Zn and In–Ga–Zn oxides read 0.45 to 0.75, and no oxide of Hf or Zr could be checked. Other temperatures are nearly unchecked, and the cold values can be much lower still, as Si₃N₄'s was at 100 K.", "at_300_k_w_per_m_k": 1.3, "along_x_y_and_z_at_300_k_w_per_m_k": [1.25, 1.37, 1.29], "by_temperature_w_per_m_k": {"100 K": 0.506, "150 K": 0.791, "200 K": 1.01, "250 K": 1.18, "300 K": 1.3, "400 K": 1.47, "500 K": 1.56, "600 K": 1.62}}, "dielectric_response": {"method": "Perturbation theory in r²SCAN+rVV10 by our DFT code, on a shifted 2×2×2 mesh, with the ions' part from the harmonic modes at Γ. One soft mode can dominate that part in a cell.", "known_error": "These weren't themselves checked against measurements. In 356 oxide cells both constants were a median 2% above those of a method in VASP, whose static constant erred by about 25% against measured oxides. That one was 1.6 to 1.8 times too high for five of nine films with much La or Zr, and only 0.4 to 0.6 of the four highest measured constants, those of Nb₂O₅, SrTa₂O₆, LaLuO₃ and a bismuth borate.", "electronic_dielectric_constant": 2.71, "static_dielectric_constant": 7.34, "mean_born_charges_e": {"Al": 2.75, "B": 2.36, "O": -1.78}}, "run_times": ["r²SCAN+rVV10 relaxation, perturbation theory with a field and Allen–Feldman sums in our DFT code (100 atoms): 317 s on 16 vCPUs (AMD EPYC)."]}